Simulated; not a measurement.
{"formula": "Pd8BiAs2", "space_group": "P-1", "property": "orbital make-up of the electronic states", "method": {"name": "r²SCAN, with Löwdin's projections of the states", "program": "our DFT code", "known_error": "In our tests on 61 crystals, our DFT code and VASP agreed within 0.05 eV on a centre and 1 point on a share nine times in ten, but another choice of orbitals often changes a share by 10 to 60% of itself, and typically moves a centre by 0.1 eV, or by 0.3 for an early metal's d and 0.7 for a metal's p."}, "notes": ["Our DFT code projects the states on free atoms' orbitals, made orthogonal by Löwdin's method, and our own script averages over energy, so counts and shares are approximate.", "A shell's centre is the mean energy of the middle 80% of its filled states, over all its element's atoms, and its marks are the means around their 10% and 90% points. Its count includes its share of the bonds, so a formally empty shell has one too.", "Energies are from the Fermi level, and states are counted down to −12 eV, or −17 for Bi 6s, Bi 6p, As 4s and As 4p. A shell may have gaps between its marks, so its centre is a mean and needn't be a level. Weight in a distant band can pull a mark far out, and the centre too.", "Densities of states are of both spins, and are converged to about 5%, except beside narrow peaks and in dips. Those at the Fermi level are averaged over about 0.1 eV, so beside a steep edge they take in its tail.", "The rest of the states lies in shells that aren't named, such as most elements' outer s, or in no orbital, as between the atoms. Most metals' empty p shells aren't projected on, so their neighbours' counts and shares take in part of that weight.", "These states are calculated without spin–orbit coupling, which would split Bi 6p."], "structure": {"cell": {"a": 4.839, "b": 5.728, "c": 7.368, "alpha": 110.75, "beta": 104.53, "gamma": 98.51}, "sites": [["Pd", "2i", 0.1532, 0.8926, 0.3628], ["Pd", "2i", 0.2006, 0.4247, 0.3911], ["Pd", "2i", 0.2476, 0.5837, 0.9562], ["Pd", "2i", 0.3865, 0.9078, 0.7647], ["Bi", "1a", 0, 0, 0], ["As", "2i", 0.4026, 0.3078, 0.6822]], "relaxed_in": "r²SCAN", "starting_structure": "a calculated one from the Alexandria database"}, "values": {"filled_shells": {"Pd 4d": {"electrons_per_atom": 9.3, "centre_eV": -2.92, "lower_mark_eV": -5.0, "upper_mark_eV": -1.2}, "Bi 6s": {"electrons_per_atom": 1.7, "centre_eV": -11.35, "lower_mark_eV": -12.2, "upper_mark_eV": -3.4}, "Bi 6p": {"electrons_per_atom": 3.1, "centre_eV": -4.09, "lower_mark_eV": -6.1, "upper_mark_eV": -0.8}, "As 4s": {"electrons_per_atom": 1.6, "centre_eV": -12.07, "lower_mark_eV": -12.8, "upper_mark_eV": -4.8}, "As 4p": {"electrons_per_atom": 3.4, "centre_eV": -4.85, "lower_mark_eV": -6.4, "upper_mark_eV": -1.0}}, "states_at_the_fermi_level_per_eV_per_atom": 0.32, "mean_states_per_eV_per_atom_in_ranges_from_the_fermi_level": {"−1.5 to 0 eV": 0.86, "−0.3 to 0 eV": 0.34, "0 to 0.3 eV": 0.33, "0 to 1.5 eV": 0.35}, "shares_at_the_fermi_level_percent": {"Pd 4d": 53, "As 4p": 18, "Bi 6p": 11, "As 4s": 3, "Bi 6s": 2, "the rest": 13}, "states_at_the_fermi_level_per_eV_per_atom_of_its_element": {"Pd 4d": 0.23, "Bi 6s": 0.064, "Bi 6p": 0.39, "As 4s": 0.055, "As 4p": 0.31}}, "ground_state": {"method": "r²SCAN", "program": "our DFT code", "energy_above_hull_meV_per_atom": 0, "magnetic_order": "none"}, "notes_on_the_results": {"notes": ["Within 1.5 eV of the Fermi level the density of states, per eV and atom and averaged over about 0.1 eV, is highest (1.57) at the lower end of that range. Within 1.5 eV of the Fermi level it is lowest (0.32) at +0.05 eV."]}, "run_times": {"this_property": ["Our DFT code, r²SCAN single point with density of states (11 atoms, 336 k-points, 1,950-point k-mesh for the density of states): 67 s on 16 vCPUs (AMD EPYC)."]}}